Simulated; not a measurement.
{"title": "SiH₃CH₃(g) → SiH₂CH₃* + H*, at the two atoms of one dimer (bare Si and bare Si) on Si(001)-2×1, with one Sb atom in the nearest like top site that isn't bonded to the site", "sort": "dissociative adsorption", "process": "epitaxy on Si from the vapour, or its doping, pretreatment or contamination", "equation": "SiH₃CH₃(g) → SiH₂CH₃* + H*", "surface": "Si(001)-2×1, with one Sb atom in the nearest like top site that isn't bonded to the site: rows of dimers, eight to a cell. It is clean. The site is the two atoms of one dimer (Si and Si), which are bare. In the equation, * marks a group on the surface.", "molecules": ["methylsilane"], "series": [{"series": "dissociative adsorption, as a guest atom changes (reaction: SiH₃CH₃(g) → SiH₂CH₃* + H*; crystal: Si; face: (001)-2×1; cover of the other sites: none; at the two atoms of one dimer (bare Si and bare Si))", "what_changes": "a guest atom", "here": "with one Sb atom in the nearest like top site that isn't bonded to the site"}, {"series": "dissociative adsorption, as the reaction changes (crystal: Si; face: (001)-2×1; cover of the other sites: none; a guest atom: with one Sb atom in the nearest like top site that isn't bonded to the site; at the two atoms of one dimer (bare Si and bare Si))", "what_changes": "the reaction", "here": "SiH₃CH₃(g) → SiH₂CH₃* + H*"}], "method": {"slab": "The slab has 7 atomic layers, and was built at the bulk's r²SCAN+rVV10 lattice constants. Its lowest two layers are held, as is the underside's ending of H. The top's reconstruction and cover were chosen, and weren't tested against others. For this record DFT relaxed all but the 64 held atoms of the slab's 144 (Si₁₁₁SbH₃₂), in a periodic cell of 15.37 by 15.37 Å at 90° (2.36 nm²) that is 27.5 Å high.", "dft": "Plane-wave PAW DFT in our DFT code, with a cutoff of 510 eV (around which the plane waves fade out), the single k-point (0.25, 0.25), Gaussian smearing of 0.02 eV and a dipole correction. Each gas is one molecule in a box, at the same cutoff. Structures were converged on r²SCAN+rVV10's own forces, to 0.03 eV/Å unless a doubt says otherwise, by our optimiser, in which a learned potential only chooses the next point. Each energy is then a single point with a search for lower electronic states, magnetic ones included. The values in HSE06-D3(BJ), rev-vdW-DF2 and RPBE are such single points on r²SCAN+rVV10's structures, and not those methods' own minima or saddles. RPBE has no dispersion term, so can put a state that dispersion binds, as it does a large adsorbed molecule, far too high.", "search": "Paths were searched with the potential PET-MAD (PET-MAD-S 1.6, learned from r²SCAN without spin), with D3(BJ) added. From 2 choices of reacting atoms it relaxed 220 poses with the bonds half made, tried to climb from 38 of them to saddles, and drove the bonds from 20 other starts, and found 15 paths, repeats included. Some of those tries were on this slab with its other bare atoms of group IV capped by H, since the potential can let them catch the fragments. A saddle from there was only a first guess on the bare slab. 3 of the lowest paths were then tried in DFT. The record gives one that runs downhill from the gas if there is one, and otherwise the lowest, preferring those without side reactions. Each saddle has a negative curvature in DFT, and was followed down on both sides. A lower path, or another reaction altogether, may exist. Any barrier between the gas and the path's start wasn't searched for in DFT.", "zero_point_terms": "They are harmonic, from the vibrations of 14 atoms at and around the reacting bonds, with all the others held. Each is for r²SCAN+rVV10's own states, and needn't suit a method whose value is between others.", "warnings": "The optimiser's points go through the program's interface for dynamics, which can warn of a trajectory's energy whenever the search jumps to an unrelated structure. A real change of electronic state at a given structure shows against its single point, and is then listed as a doubt."}, "known_errors": ["This sort of step missed our check against measurements. Against 3 measured activation energies of hydrides' and HCl's sticking on Si(001) and Ge(001), with zero-point terms added and the lowest of our mechanisms for each, r²SCAN+rVV10 was off by 0.33 eV on average (98% of their mean size), and too low in each. On the same structures the error was 0.26 eV (77%) in HSE06-D3(BJ), 0.21 eV (62%) in rev-vdW-DF2, 0.19 eV (57%) in RPBE. An apparent activation energy of sticking is only a rough measure of the saddle's energy from the gas.", "In 94 random steps of this kind, a second search with two to four times the tries found a path more than 0.1 eV lower, or one with no barrier, in 6, where barriers averaged 1.0 eV. Six slower ones hadn't ended, and neither search can find a mechanism that wasn't among its routes.", "On our structures, mostly of non-metals, VASP's single points repeated 133 of r²SCAN+rVV10's barriers to 0.008 eV on average (1% of their mean size), and 159 reaction energies to 0.012 eV (1%). A finer k-mesh moved such values by under 0.01 eV on average (under 1%), and by 0.17 eV at most.", "Energies are electronic ones, extrapolated to no smearing, with no zero-point, thermal or entropy terms and no spin–orbit coupling. They hold for this slab and coverage, and the slab's size wasn't varied for this case."], "reacting_bonds": {"site_and_mechanism": "SiH₂CH₃ goes to a surface Si atom and H to the other", "bonds_to_form": ["Si145–Si12", "H150–Si11"], "bonds_to_break": ["Si145–H150"]}, "outcome": "One saddle was found on the path.", "values": [{"quantity": "barrier", "definition": "The energy of the saddle less that of the path's start.", "eV": {"r²SCAN+rVV10": 0.25, "HSE06-D3(BJ)": 0.26, "rev-vdW-DF2": 0.32, "RPBE": 0.32}, "agreement": "The slab's 3 methods with dispersion span 0.07 eV, or 28% of r²SCAN+rVV10's value.", "zero_point_term_to_add_eV": {"r²SCAN+rVV10": -0.01}}, {"quantity": "saddle's energy from the gas", "definition": "The energy of the saddle less that of the reactants apart. It's negative where the saddle lies below the gas's level.", "eV": {"r²SCAN+rVV10": -0.29, "HSE06-D3(BJ)": -0.4, "rev-vdW-DF2": -0.16, "RPBE": 0.3}, "agreement": "The slab's 3 methods with dispersion agree on the sign, and span 0.24 eV, or 83% of r²SCAN+rVV10's value. RPBE, without dispersion, has the opposite sign to r²SCAN+rVV10.", "zero_point_term_to_add_eV": {"r²SCAN+rVV10": 0.01}}, {"quantity": "reverse barrier", "definition": "The energy of the saddle less that of the path's end.", "eV": {"r²SCAN+rVV10": 2.15, "HSE06-D3(BJ)": 2.14, "rev-vdW-DF2": 2.04, "RPBE": 1.98}, "agreement": "The slab's 3 methods with dispersion span 0.11 eV, or 5% of r²SCAN+rVV10's value.", "zero_point_term_to_add_eV": {"r²SCAN+rVV10": -0.03}}, {"quantity": "adsorption energy", "definition": "The energy of the path's start less that of the reactants apart. It's negative where the gas binds, before it reacts. Only places near the reacting sites were searched.", "eV": {"r²SCAN+rVV10": -0.54, "HSE06-D3(BJ)": -0.66, "rev-vdW-DF2": -0.48, "RPBE": -0.02}, "agreement": "The slab's 3 methods with dispersion agree on the sign, and span 0.18 eV, or 33% of r²SCAN+rVV10's value.", "zero_point_term_to_add_eV": {"r²SCAN+rVV10": 0.03}}, {"quantity": "reaction energy", "definition": "The energy of the path's end less that of the reactants apart. It's negative where the step releases energy. The product is the minimum in which this path ends, and may not be the lowest.", "eV": {"r²SCAN+rVV10": -2.44, "HSE06-D3(BJ)": -2.54, "rev-vdW-DF2": -2.2, "RPBE": -1.68}, "agreement": "The slab's 3 methods with dispersion agree on the sign, and span 0.34 eV, or 14% of r²SCAN+rVV10's value. RPBE, without dispersion, has the same sign as r²SCAN+rVV10.", "zero_point_term_to_add_eV": {"r²SCAN+rVV10": 0.04}}], "rate_constants": {"about": "log₁₀ of rates in s⁻¹ over one saddle at one site, by harmonic transition-state theory. Each takes its method's energies, and r²SCAN+rVV10's quantum vibrations of the atoms that the zero-point terms cover, with those under 50 cm⁻¹ raised to that. The spread is that of the methods with dispersion. It isn't the whole error, since tunnelling, other paths, anharmonic motion and the other atoms' entropy are left out. None is given where a barrier is too low for the theory, or from a molecule that the method binds by under 3kT. They haven't been checked against measurements, and aren't rates of growth or etching.", "tables": [{"of": "From the gas over the saddle. It's for a free site and an ideal gas at 1 Torr, and holds while adsorbed molecules mostly desorb again. None is given where they would mostly fill the site.", "rates": [{"celsius": 400, "log10_per_second": {"r²SCAN+rVV10": 3.2, "HSE06-D3(BJ)": 4.0, "rev-vdW-DF2": 2.3, "RPBE": -1.2}, "spread_in_decades": 1.7}, {"celsius": 600, "log10_per_second": {"r²SCAN+rVV10": 2.9, "HSE06-D3(BJ)": 3.5, "rev-vdW-DF2": 2.2, "RPBE": -0.5}, "spread_in_decades": 1.3}, {"celsius": 800, "log10_per_second": {"r²SCAN+rVV10": 2.7, "HSE06-D3(BJ)": 3.2, "rev-vdW-DF2": 2.2, "RPBE": 0.0}, "spread_in_decades": 1.0}, {"celsius": 1000, "log10_per_second": {"r²SCAN+rVV10": 2.6, "HSE06-D3(BJ)": 3.1, "rev-vdW-DF2": 2.2, "RPBE": 0.3}, "spread_in_decades": 0.9}]}, {"of": "From the path's start over the saddle. The molecule can desorb instead, so this doesn't rank gases by how readily they react.", "rates": [{"celsius": 400, "log10_per_second": {"r²SCAN+rVV10": 10.1, "HSE06-D3(BJ)": 10.0, "rev-vdW-DF2": 9.6, "RPBE": null}, "spread_in_decades": 0.5}, {"celsius": 600, "log10_per_second": {"r²SCAN+rVV10": 10.5, "HSE06-D3(BJ)": 10.4, "rev-vdW-DF2": 10.1, "RPBE": null}, "spread_in_decades": 0.4}, {"celsius": 800, "log10_per_second": {"r²SCAN+rVV10": 10.7, "HSE06-D3(BJ)": 10.7, "rev-vdW-DF2": 10.4, "RPBE": null}, "spread_in_decades": 0.3}, {"celsius": 1000, "log10_per_second": {"r²SCAN+rVV10": 10.9, "HSE06-D3(BJ)": 10.9, "rev-vdW-DF2": 10.7, "RPBE": null}, "spread_in_decades": 0.2}]}, {"of": "Backwards from the path's end over the saddle.", "rates": [{"celsius": 400, "log10_per_second": {"r²SCAN+rVV10": -3.3, "HSE06-D3(BJ)": -3.3, "rev-vdW-DF2": -2.5, "RPBE": -2.0}, "spread_in_decades": 0.8}, {"celsius": 600, "log10_per_second": {"r²SCAN+rVV10": 0.3, "HSE06-D3(BJ)": 0.4, "rev-vdW-DF2": 1.0, "RPBE": 1.3}, "spread_in_decades": 0.7}, {"celsius": 800, "log10_per_second": {"r²SCAN+rVV10": 2.6, "HSE06-D3(BJ)": 2.7, "rev-vdW-DF2": 3.2, "RPBE": 3.4}, "spread_in_decades": 0.6}, {"celsius": 1000, "log10_per_second": {"r²SCAN+rVV10": 4.2, "HSE06-D3(BJ)": 4.3, "rev-vdW-DF2": 4.7, "RPBE": 4.9}, "spread_in_decades": 0.5}]}]}, "notes": ["HSE06-D3(BJ)'s values are less sure, since the program warned of the surface before the step, the path's start, the saddle and the path's end (dispersion reference change)."], "states": {"about": "All of these are r²SCAN+rVV10's, unless a key names another method. An atom's number is its place in the cell, and a bonded neighbour is any atom within about 1.3 times the sum of the covalent radii, which at a saddle can be a mere contact. Energies count from the surface before the step, with any arriving gas far away. An imaginary wavenumber is from DFT's curvature along a direction that the optimiser's model gave, so its size is a lower limit. Stiff vibrations are the harmonic ones above 1300 cm⁻¹, of the atoms around the reacting bonds alone. Bader's charges are left out where their basins were doubtful, and on a slab with covalent bonds between like atoms, where their signs can mislead. Löwdin's are on another scale, and are too positive by the electrons that their orbitals miss, as their mean shows. Atoms' moments are Hirshfeld's. A slab's gap and edges are those of the whole thin slab at its k-points, surface states and underside included, so they aren't the material's own. Those points omit Γ, so they can overstate even the slab's gap, and serve only to compare states. Where a molecule has no bound empty level, its LUMO is a state of its box. The dipole is the whole cell's, and is positive where its positive end is on top.", "in_order": [{"state": "the surface before the step", "is": "a minimum", "bonded_neighbours_Å": {"Si11": "Si27 2.31, Si12 2.32, Si23 2.32", "Si12": "Si11 2.32, Si28 2.37, Si24 2.39"}, "loewdin_charges_e": {"Si11": 0.23, "Si12": -0.13, "mean of all atoms": 0.04}, "moments_muB": {"cell": 1.0, "Si8": 0.58}, "gap_eV": {"r²SCAN+rVV10": 0.49, "HSE06-D3(BJ)": 0.83}, "band_edges_from_the_vacuum_eV": {"r²SCAN+rVV10": {"highest_filled": -5.19, "lowest_empty": -4.69}, "HSE06-D3(BJ)": {"highest_filled": -5.31, "lowest_empty": -4.49}}, "dipole_e_Å": -0.27}, {"state": "the arriving gas", "is": "a molecule of SiCH₆", "lengths_Å": {"Si145–H150": 1.48}, "stiff_vibrations_per_cm": [1457, 1458, 2216, 2217, 2221, 3039, 3117, 3118], "bonded_neighbours_Å": {"Si145": "H152 1.48, H151 1.48, H150 1.48, C146 1.87", "H150": "Si145 1.48"}, "loewdin_charges_e": {"Si145": 0.74, "H150": -0.1, "mean of all atoms": 0.04}, "homo_lumo_gap_eV": {"r²SCAN+rVV10": 8.06, "HSE06-D3(BJ)": 8.33}}, {"state": "the path's start", "is": "a minimum", "energy_eV": -0.54, "lengths_Å": {"Si145–Si12": 3.79, "H150–Si11": 1.78, "Si145–H150": 1.56}, "stiff_vibrations_per_cm": [1436, 1445, 1841, 2228, 2261, 3032, 3113, 3129], "bonded_neighbours_Å": {"Si11": "H150 1.78, Si27 2.34, Si23 2.34, Si12 2.39", "Si12": "Si28 2.38, Si11 2.39, Si24 2.39", "Si145": "H151 1.48, H152 1.48, H150 1.56, C146 1.85", "H150": "Si145 1.56, Si11 1.78"}, "loewdin_charges_e": {"Si11": 0.24, "Si12": -0.21, "Si145": 0.85, "H150": -0.1, "mean of all atoms": 0.04}, "moments_muB": {"cell": 1.0, "Si8": 0.59}, "gap_eV": {"r²SCAN+rVV10": 0.48, "HSE06-D3(BJ)": 0.83}, "dipole_e_Å": 0.25}, {"state": "the saddle", "is": "a saddle", "energy_eV": -0.29, "lengths_Å": {"Si145–Si12": 2.83, "H150–Si11": 1.59, "Si145–H150": 1.74}, "angles_deg": {"H150–Si145–Si12": 81, "Si145–H150–Si11": 115}, "imaginary_wavenumber_per_cm": 137, "stiff_vibrations_per_cm": [1431, 1449, 1753, 2123, 2211, 3016, 3092, 3132], "bonded_neighbours_Å": {"Si11": "H150 1.59, Si23 2.35, Si27 2.35, Si12 2.39, Si145 2.82", "Si12": "Si28 2.37, Si24 2.38, Si11 2.39, Si145 2.83", "Si145": "H151 1.48, H152 1.50, H150 1.74, C146 1.86, Si11 2.82, Si12 2.83", "H150": "Si11 1.59, Si145 1.74"}, "loewdin_charges_e": {"Si11": 0.21, "Si12": -0.2, "Si145": 0.81, "H150": -0.05, "mean of all atoms": 0.04}, "moments_muB": {"cell": 1.0, "Si8": 0.58}, "gap_eV": {"r²SCAN+rVV10": 0.48, "HSE06-D3(BJ)": 0.84}, "dipole_e_Å": 0.07}, {"state": "the path's end", "is": "a minimum", "energy_eV": -2.44, "lengths_Å": {"Si145–Si12": 2.34, "H150–Si11": 1.49, "Si145–H150": 3.95}, "stiff_vibrations_per_cm": [1441, 1448, 2154, 2190, 2196, 3014, 3089, 3103], "bonded_neighbours_Å": {"Si11": "H150 1.49, Si23 2.35, Si27 2.35, Si12 2.41", "Si12": "Si145 2.34, Si28 2.36, Si24 2.37, Si11 2.41", "Si145": "H152 1.49, H151 1.49, C146 1.87, Si12 2.34", "H150": "Si11 1.49"}, "loewdin_charges_e": {"Si11": 0.16, "Si12": 0.0, "Si145": 0.62, "H150": -0.04, "mean of all atoms": 0.04}, "moments_muB": {"cell": 1.0, "Si8": 0.59}, "gap_eV": {"r²SCAN+rVV10": 0.56, "HSE06-D3(BJ)": 0.91}, "dipole_e_Å": -0.14}]}, "structures": {"about": "Positions in Å of the reacting groups and the atoms that hold them, with the vacuum along +z. The slab is periodic in its plane, so two bonded atoms may be printed a cell apart. The minima and saddles are r²SCAN+rVV10's.", "the path's start": "Si11 8.65 7.73 14.69; Si12 10.96 7.68 15.29; Si23 7.81 5.76 13.74; Si24 11.42 5.86 13.80; Si27 7.81 9.72 13.78; Si28 11.43 9.49 13.81; Si145 8.06 7.53 17.71; C146 8.89 9.03 18.40; H147 9.04 8.89 19.48; H148 9.87 9.18 17.93; H149 8.29 9.92 18.25; H150 7.73 7.77 16.21; H151 8.86 6.29 17.74; H152 6.69 7.30 18.24", "the saddle": "Si11 8.56 7.72 14.74; Si12 10.91 7.69 15.17; Si23 7.80 5.74 13.73; Si24 11.42 5.82 13.79; Si27 7.81 9.73 13.78; Si28 11.43 9.53 13.79; Si145 9.25 7.56 17.46; C146 10.16 9.02 18.18; H147 9.88 9.13 19.23; H148 11.23 8.91 18.07; H149 9.86 9.94 17.66; H150 8.03 7.71 16.24; H151 9.79 6.18 17.53; H152 7.97 7.49 18.24", "the path's end": "Si11 8.38 7.71 14.98; Si12 10.79 7.69 15.02; Si23 7.80 5.79 13.76; Si24 11.42 5.79 13.76; Si27 7.81 9.67 13.80; Si28 11.42 9.57 13.75; Si145 11.73 7.71 17.16; C146 13.60 7.67 17.05; H147 14.05 7.67 18.05; H148 13.93 6.77 16.53; H149 13.97 8.55 16.51; H150 7.85 7.68 16.37; H151 11.22 6.53 17.91; H152 11.27 8.94 17.86"}, "run_times": ["relaxations with the learned potential PET-MAD and D3(BJ) (144 atoms): 40 s on 8 vCPUs (AMD EPYC).", "r²SCAN+rVV10 relaxation in our DFT code, with the learned potential PET-MAD choosing the steps, 6 runs (144 to 152 atoms): 226 to 1,242 s each on 16 vCPUs (AMD EPYC, Intel Xeon).", "r²SCAN+rVV10 single point in our DFT code, with a search for lower electronic states, 9 runs (144 to 152 atoms): 111 to 749 s each on 16 vCPUs (AMD EPYC, Intel Xeon).", "search for the step's paths with the learned potential PET-MAD and D3(BJ), 2 runs (152 to 165 atoms): 2,242 to 3,783 s each on 16 vCPUs (Intel Xeon).", "r²SCAN+rVV10 relaxation of a molecule in our DFT code, with the learned potential PET-MAD choosing the steps (8 atoms): 19 s on 8 vCPUs (AMD EPYC).", "r²SCAN+rVV10 single point of a molecule in our DFT code, with a search for lower electronic states (8 atoms): 18 s on 8 vCPUs (AMD EPYC).", "r²SCAN+rVV10 search for saddles and their ends in our DFT code, with the learned potential PET-MAD choosing the steps (152 atoms): 3,497 s on 16 vCPUs (AMD EPYC).", "rev-vdW-DF2 single point of a molecule in our DFT code, with a search for lower electronic states (8 atoms): 14 s on 8 vCPUs (AMD EPYC).", "RPBE single point of a molecule in our DFT code, with a search for lower electronic states (8 atoms): 9 s on 8 vCPUs (AMD EPYC).", "HSE06-D3(BJ) single point of a molecule in our DFT code, with a search for lower electronic states (8 atoms): 14 s on 8 vCPUs (AMD EPYC).", "rev-vdW-DF2 single point in our DFT code, with a search for lower electronic states (144 atoms): 121 s on 16 vCPUs (AMD EPYC).", "RPBE single point in our DFT code, with a search for lower electronic states (144 atoms): 77 s on 16 vCPUs (AMD EPYC).", "HSE06-D3(BJ) single point in our DFT code, with a search for lower electronic states (144 atoms): 22 s on one H200.", "rev-vdW-DF2 single points on 3 structures in our DFT code, with a search for lower electronic states (152 atoms): 567 s on 16 vCPUs (Intel Xeon).", "RPBE single points on 3 structures in our DFT code, with a search for lower electronic states (152 atoms): 480 s on 16 vCPUs (Intel Xeon).", "HSE06-D3(BJ) single points on 3 structures in our DFT code, with a search for lower electronic states (152 atoms): 63 s on one H200.", "r²SCAN+rVV10 force constants by finite differences in our DFT code, 4 runs (144 to 152 atoms): 765 to 3,973 s each on 16 vCPUs (AMD EPYC, Intel Xeon).", "r²SCAN+rVV10 force constants by finite differences in our DFT code (8 atoms): 98 s on 8 vCPUs (AMD EPYC)."]}